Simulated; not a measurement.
{"material": "amorphous SiO₂/largely crystalline HfO₂ with an oxide layer of 75% Th and 25% Mg", "family": "dipole layers between amorphous silica and largely crystalline hafnia", "design": {"dopant": "Th", "codopant": "Mg", "share": 25}, "added_cations_1e14_per_cm2": {"Mg": 1.81, "Th": 5.44}, "method": "Learned potentials made this structure. NEP89 quenched the two films, and PET-MAD relaxed them, and then, with every mass set to 25 u, melted the middle of the stack at 5000 K, held it at 3200 K for 4.5 ps, cooled it to 1400 K in 9 ps and then to 100 K, and relaxed it. r²SCAN at 500 eV (PAW, Γ point, dipole correction) then relaxed it for up to 12 steps, towards 0.12 eV/Å. Atoms tagged 0 stayed where the potentials put them, and those tagged 2 moved as one body. The undoped stacks' and crystalline oxides' values were calculated beforehand in the DFT code, with the same PAW files. A threshold shift is the vacuum step of a blank, which is the same stack with a layer of HfO₂, less this stack's.", "check_against_measurements": "This method missed its check: for six elements, differences between mean shifts were 0.32 V off, where 0.25 was allowed and predicting no change gives 0.44. That supports a large change's direction, and not its size. The other quantities are unchecked. No measured shift was compared for Th.", "limits": "There is no silicon channel, gate metal or fixed charge, and the layer was put at the interface by hand. The potentials have no explicit long-range electrostatics. PET-MAD's energies favour large dipoles more than r²SCAN's do, so it probably exaggerates differences between layers. The slab's free faces can set its gap. The melt's height is fixed by an assumed volume for each oxide, which the added thickness mostly repeats.", "note": "This is one small glass. Its step scatters from glass to glass by 0.6 to 1.2 V, depending on the layer, so only the mean of many is a prediction. A state's shares are as the DFT code divides it among the atoms, and another division would give other shares.", "zero_of_the_shifts": "The blank only adds HfO₂ to HfO₂, which should shift nothing, yet its vacuum step lies 0.26 ± 0.05 V from that of the stack with no layer, for an unknown cause. So the zero of these shifts is unsure by about that much, and those from the blank were mostly more negative than the measured ones.", "threshold_shift_of_all_cells_V": {"mean": -0.426, "standard_error": 0.066, "cells": 126, "mean_from_the_stack_with_no_layer": -0.151}, "r2SCAN": {"vacuum_step_hafnia_less_silica_eV": -1.595, "slab_gap_eV": 4.357, "highest_filled_state_shares": {"O": 0.94, "Si": 0.02, "Hf": 0.01, "Th": 0.03, "Mg": 0.0}, "lowest_empty_state_shares": {"O": 0.4, "Si": 0.0, "Hf": 0.57, "Th": 0.03, "Mg": 0.0}, "threshold_shift_V": 0.645, "largest_force_left_eV_per_angstrom": 0.333, "dopants": {"Mg": {"effective_coordination_number": 4.81, "oxygen_bond_angstrom": 2.069, "share_of_its_oxygens_on_Si": 0.6, "share_of_its_oxygens_on_Hf": 0.6}, "Th": {"effective_coordination_number": 5.21, "oxygen_bond_angstrom": 2.322, "share_of_its_oxygens_on_Si": 0.45, "share_of_its_oxygens_on_Hf": 0.65}}, "Si_O_Si_bridges": 39, "oxygens_on_one_Si": 18, "O_O_bonds": 0}, "structure_from_the_learned_potentials": {"cell_angstrom": [10.5, 10.5, 29.0], "elements": "O O O O Si O O Si O O O Si O O Si O O Si O O O O O O O O O O Si O Si O Si O O Si O Si O O O O Si O Si O O Si O O Si Si Si O O Si O O O O O Si Si O Si Si O Si Si Si O O O O O O O O O O Hf Hf Hf Hf Hf O Hf O O Hf Hf O O O O O O O O Hf O O O Hf Hf O Hf O O Hf Hf O Hf O O Hf O O O O O O Hf O O Hf Hf Hf O O Hf Hf Hf O Hf O O O O O O O O O O O Th O O O O Th O O Mg O O Th O Th Mg Th O O O Th", "tags": "0100001010110000100011001011011001110111011010101010100011111110001101102121212122212111221212222211221212211112222121111221121121112222111112211111111111111111111111", "positions_angstrom": [[1.927, 1.31, 7.48], [8.321, 9.308, 12.103], [3.949, 4.829, 5.708], [0.362, 1.265, 5.359], [1.901, 1.433, 5.847], [4.692, 8.739, 5.224], [3.978, 6.265, 11.122], [2.369, 4.428, 5.838], [4.468, 4.107, 12.425], [0.579, 6.617, 7.282], [0.264, 8.874, 8.79], [5.218, 5.292, 11.584], [9.398, 4.539, 7.059], [5.057, 4.369, 7.909], [8.849, 8.543, 5.904], [2.846, 0.21, 5.332], [0.444, 9.047, 11.49], [0.757, 1.27, 8.596], [10.086, 7.746, 5.183], [2.122, 8.178, 5.703], [9.115, 1.25, 11.726], [5.96, 6.211, 12.782], [7.41, 8.107, 5.271], [7.438, 3.297, 8.285], [5.41, 2.559, 9.796], [5.612, 6.641, 6.518], [4.958, 8.044, 9.514], [4.039, 8.711, 12.049], [5.364, 5.053, 6.478], [9.701, 7.334, 13.051], [5.306, 1.1, 10.43], [6.166, 9.104, 7.342], [8.04, 3.655, 6.808], [9.595, 3.949, 11.266], [0.263, 5.191, 9.384], [9.176, 8.645, 8.996], [9.86, 1.13, 7.791], [1.111, 1.596, 15.268], [4.097, 1.098, 11.497], [0.606, 2.646, 9.445], [2.357, 2.89, 5.285], [8.466, 10.01, 9.599], [6.497, 5.865, 14.327], [6.804, 4.389, 5.997], [0.434, 3.939, 10.4], [1.598, 4.3, 7.294], [3.431, 8.065, 16.678], [5.981, 8.136, 6.035], [6.637, 0.643, 11.215], [1.528, 5.65, 5.084], [2.784, 6.822, 15.837], [9.491, 1.085, 6.204], [6.066, 3.814, 9.07], [8.904, 10.156, 5.752], [3.611, 9.394, 7.53], [0.962, 7.053, 5.765], [2.462, 8.27, 10.053], [1.406, 0.316, 9.794], [9.085, 7.61, 10.28], [1.661, 4.153, 11.452], [6.11, 4.947, 10.267], [8.165, 0.115, 11.131], [3.868, 7.827, 10.705], [8.875, 8.168, 7.478], [4.966, 9.235, 8.421], [0.256, 5.11, 7.797], [0.425, 4.834, 18.246], [9.495, 8.235, 11.766], [3.306, 9.262, 5.931], [1.187, 9.233, 10.037], [5.075, 0.113, 9.203], [8.444, 2.309, 5.984], [2.561, 6.514, 23.854], [2.441, 5.546, 20.176], [2.556, 1.264, 23.857], [0.799, 10.344, 18.194], [6.058, 8.954, 23.913], [10.056, 1.1, 15.351], [4.306, 1.304, 21.903], [9.557, 7.709, 19.882], [9.559, 5.143, 22.383], [4.309, 2.557, 23.487], [0.81, 7.806, 23.485], [4.444, 0.741, 15.948], [7.807, 7.807, 23.484], [2.51, 10.414, 20.205], [8.819, 3.912, 18.496], [1.52, 2.826, 16.263], [7.808, 1.307, 21.902], [0.809, 2.556, 23.486], [8.208, 1.194, 16.166], [2.559, 8.954, 23.916], [2.233, 2.397, 19.086], [0.81, 4.028, 22.097], [0.805, 1.305, 21.901], [2.559, 3.705, 23.914], [9.557, 6.511, 23.855], [7.806, 6.556, 21.9], [4.768, 2.467, 16.96], [4.37, 6.089, 19.614], [6.057, 6.513, 23.855], [9.559, 3.702, 23.908], [6.093, 0.411, 20.124], [2.561, 10.393, 22.388], [0.809, 1.125, 19.77], [6.058, 1.264, 23.857], [6.058, 5.143, 22.384], [4.131, 1.902, 14.192], [9.737, 2.408, 19.549], [0.585, 6.305, 19.754], [2.63, 9.171, 18.52], [7.808, 9.279, 22.097], [6.059, 10.393, 22.387], [9.559, 8.951, 23.908], [6.059, 3.705, 23.912], [7.945, 1.156, 19.79], [4.306, 6.554, 21.898], [3.054, 5.314, 16.523], [1.141, 7.802, 18.549], [7.08, 2.844, 19.133], [6.14, 5.516, 20.316], [4.308, 4.027, 22.098], [4.308, 7.805, 23.485], [9.126, 8.346, 16.629], [1.329, 2.115, 13.694], [7.809, 2.557, 23.485], [9.639, 9.084, 18.375], [5.775, 2.996, 13.748], [4.309, 9.277, 22.098], [7.313, 8.38, 18.852], [2.125, 3.947, 17.787], [7.8, 6.659, 19.743], [9.56, 10.392, 22.385], [0.812, 9.279, 22.098], [2.559, 5.142, 22.385], [7.808, 4.029, 22.096], [4.03, 0.023, 17.817], [9.38, 5.197, 20.279], [9.598, 10.423, 20.28], [5.42, 6.278, 17.816], [4.066, 4.194, 18.713], [9.559, 1.26, 23.858], [0.808, 6.554, 21.9], [4.383, 9.747, 14.453], [8.0, 5.329, 14.403], [8.581, 2.998, 16.775], [9.093, 3.032, 13.099], [1.197, 7.014, 15.758], [7.293, 1.937, 14.515], [6.187, 7.269, 15.083], [2.245, 0.429, 15.403], [9.676, 6.68, 15.154], [6.338, 0.067, 16.283], [4.115, 8.055, 19.268], [4.993, 4.544, 16.917], [8.447, 0.295, 17.999], [5.608, 4.616, 14.974], [2.981, 0.164, 13.053], [7.064, 3.501, 12.419], [4.602, 1.917, 19.284], [4.75, 7.916, 13.721], [2.268, 4.379, 13.488], [0.272, 4.749, 14.106], [3.33, 6.623, 14.307], [8.142, 5.711, 18.029], [5.825, 8.363, 17.237]]}, "structure_after_r2SCAN": {"cell_angstrom": [10.5, 10.5, 29.0], "elements": "O O O O Si O O Si O O O Si O O Si O O Si O O O O O O O O O O Si O Si O Si O O Si O Si O O O O Si O Si O O Si O O Si Si Si O O Si O O O O O Si Si O Si Si O Si Si Si O O O O O O O O O O Hf Hf Hf Hf Hf O Hf O O Hf Hf O O O O O O O O Hf O O O Hf Hf O Hf O O Hf Hf O Hf O O Hf O O O O O O Hf O O Hf Hf Hf O O Hf Hf Hf O Hf O O O O O O O O O O O Th O O O O Th O O Mg O O Th O Th Mg Th O O O Th", "tags": "0100001010110000100011001011011001110111011010101010100011111110001101102121212122212111221212222211221212211112222121111221121121112222111112211111111111111111111111", "positions_angstrom": [[1.927, 1.31, 7.48], [8.495, 9.182, 12.062], [3.949, 4.829, 5.708], [0.362, 1.265, 5.359], [1.901, 1.433, 5.847], [4.692, 8.739, 5.224], [3.838, 6.086, 10.854], [2.369, 4.428, 5.838], [4.239, 3.886, 12.213], [0.579, 6.617, 7.282], [0.28, 8.969, 8.678], [4.995, 5.097, 11.442], [9.398, 4.539, 7.059], [5.057, 4.369, 7.909], [8.849, 8.543, 5.904], [2.846, 0.21, 5.332], [0.6, 8.915, 11.402], [0.757, 1.27, 8.596], [10.086, 7.746, 5.183], [2.122, 8.178, 5.703], [9.255, 1.125, 11.607], [5.707, 5.97, 12.663], [7.41, 8.107, 5.271], [7.438, 3.297, 8.285], [5.441, 2.415, 9.674], [5.612, 6.641, 6.518], [4.988, 7.929, 9.39], [3.912, 8.503, 11.85], [5.364, 5.053, 6.478], [9.824, 7.076, 12.885], [5.425, 1.037, 10.47], [6.166, 9.104, 7.342], [8.04, 3.655, 6.808], [9.456, 3.877, 11.226], [0.249, 5.151, 9.388], [9.23, 8.615, 8.956], [9.86, 1.13, 7.791], [0.844, 1.099, 15.01], [4.432, 1.167, 11.75], [0.579, 2.616, 9.453], [2.357, 2.89, 5.285], [8.472, 9.924, 9.551], [6.223, 5.434, 14.161], [6.804, 4.389, 5.997], [0.331, 3.895, 10.42], [1.598, 4.3, 7.294], [3.271, 7.596, 16.451], [5.981, 8.136, 6.035], [6.765, 0.513, 11.168], [1.528, 5.65, 5.084], [2.584, 6.38, 15.614], [9.491, 1.085, 6.204], [6.054, 3.745, 9.035], [8.904, 10.156, 5.752], [3.611, 9.394, 7.53], [0.962, 7.053, 5.765], [2.464, 8.16, 9.758], [1.466, 0.297, 9.795], [9.227, 7.534, 10.185], [1.523, 4.02, 11.514], [6.052, 4.829, 10.245], [8.286, -0.013, 11.088], [3.816, 7.653, 10.481], [8.875, 8.168, 7.478], [4.966, 9.235, 8.421], [0.256, 5.11, 7.797], [0.166, 4.28, 17.933], [9.642, 8.085, 11.687], [3.306, 9.262, 5.931], [1.259, 9.189, 9.903], [4.924, -0.01, 9.387], [8.444, 2.309, 5.984], [2.287, 5.873, 23.555], [2.165, 4.937, 19.864], [2.283, 0.624, 23.558], [0.529, 9.791, 17.91], [5.785, 8.313, 23.614], [9.79, 0.621, 15.081], [4.032, 0.664, 21.604], [9.292, 7.082, 19.614], [9.286, 4.502, 22.084], [4.035, 1.917, 23.188], [0.536, 7.166, 23.186], [4.166, 0.341, 15.749], [7.534, 7.166, 23.186], [2.228, 9.828, 19.935], [8.578, 3.327, 18.178], [1.309, 2.303, 16.023], [7.534, 0.666, 21.603], [0.535, 1.916, 23.187], [7.901, 0.655, 15.834], [2.286, 8.314, 23.618], [1.975, 1.856, 18.826], [0.537, 3.387, 21.798], [0.531, 0.665, 21.602], [2.285, 3.065, 23.616], [9.284, 5.87, 23.556], [7.532, 5.916, 21.601], [4.628, 1.969, 16.828], [4.109, 5.555, 19.349], [5.783, 5.873, 23.556], [9.285, 3.062, 23.609], [5.833, -0.16, 19.809], [2.287, 9.752, 22.089], [0.555, 0.558, 19.47], [5.785, 0.624, 23.558], [5.785, 4.502, 22.085], [3.722, 1.719, 14.192], [9.49, 1.822, 19.24], [0.311, 5.715, 19.463], [2.368, 8.625, 18.244], [7.535, 8.639, 21.798], [5.785, 9.753, 22.088], [9.286, 8.31, 23.609], [5.786, 3.064, 23.613], [7.687, 0.585, 19.475], [4.033, 5.914, 21.599], [2.801, 4.816, 16.212], [0.89, 7.252, 18.326], [6.855, 2.295, 18.868], [5.864, 4.907, 20.037], [4.035, 3.387, 21.798], [4.035, 7.164, 23.186], [8.794, 7.85, 16.398], [1.078, 1.691, 13.472], [7.535, 1.917, 23.186], [9.361, 8.521, 18.154], [5.49, 2.459, 13.28], [4.035, 8.637, 21.799], [7.112, 7.834, 18.676], [1.902, 3.434, 17.555], [7.525, 6.04, 19.442], [9.287, 9.752, 22.086], [0.539, 8.638, 21.799], [2.285, 4.502, 22.086], [7.534, 3.389, 21.797], [3.725, -0.442, 17.575], [9.109, 4.576, 19.982], [9.33, 9.831, 19.981], [5.213, 5.786, 17.609], [3.816, 3.687, 18.43], [9.285, 0.62, 23.559], [0.534, 5.913, 21.601], [4.17, 9.466, 14.18], [7.773, 5.013, 14.185], [8.295, 2.451, 16.447], [8.895, 2.854, 13.013], [1.015, 6.658, 15.608], [6.969, 1.457, 14.216], [5.912, 6.824, 14.97], [1.962, -0.089, 15.095], [9.512, 6.27, 14.942], [6.044, -0.436, 16.049], [3.824, 7.52, 19.041], [4.848, 4.02, 16.67], [8.174, -0.25, 17.687], [5.381, 4.122, 14.693], [2.804, -0.066, 12.819], [6.889, 3.26, 12.246], [4.339, 1.386, 19.071], [4.532, 7.593, 13.535], [2.171, 3.918, 13.556], [0.057, 4.318, 14.099], [3.122, 6.233, 14.085], [7.914, 5.136, 17.718], [5.632, 7.915, 17.048]]}, "run_times": ["melt and quench of 2 cells with the learned potential PET-MAD, 64 runs (166 atoms): 3,061 to 6,061 s each on 4 vCPUs (AMD EPYC, Intel Xeon).", "r²SCAN relaxation, 127 runs (166 atoms): 162 to 914 s each on 16 vCPUs (AMD EPYC, Intel Xeon).", "HSE06 single point, 4 runs (166 atoms): 492 to 948 s each on 16 vCPUs (AMD EPYC, Intel Xeon)."]}